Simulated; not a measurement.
{"subject": "A step of wet etching: the Ge–H bond of GeH(GeH₃)₂–H, attacked in water by HF with acetic acid, with 3 further water molecules", "context": "The cluster is a free molecule that stands for one site of germanium, with no lattice to hold it. The etchant is met in HF diluted with acetic acid. Clusters and etchants are crossed systematically, so this needn't be a workable etch, and one step's rate isn't a film's etch rate.", "cluster_smiles": "[GeH3][GeH:1]([GeH3])[H:2]", "etchant_smiles": "[FH:3].CC(O)=O", "numbered_atoms": "1 is the centre, 2 leaves it, and 3 or an atom like it attacks. Protons on N, O, S and halogens are free to move, so the names are of the starting forms.", "total_charge": 0, "method": {"search": "A learned potential (OrbMol-v2), with a correction for the solvent that we fitted to DFT, searched at random for the complexes, intermediates and saddles, with protons passing directly or by way of the other molecules. It kept only paths on which the named etchant breaks the named bond, though a water may bind the centre too, and which leave the cluster's other bonds whole. So an attack by another of the molecules, on another bond or on a capping group may be faster. Most of that search ran on a quicker network that we taught to copy the potential, which then refined the lowest. All structures are closed shells, so no path by way of radicals, or of the solid's own electrons and holes, was searched.", "structures_and_vibrations": "B3LYP-D4 in PySCF, in a C-PCM continuum of water with SMD's radii (but at least 2 Å for metals), then converged the lowest candidates, followed each saddle downhill to both its ends by relaxations in short steps, and gave the vibrations, by differences of its forces. Its basis is def2-SVP on H to F, and def2-TZVP on heavier atoms without the main groups' f functions, with diffuse functions on N, chalcogens and halogens. Every structure, vibration and energy here is from DFT or beyond. ", "energies": "Final energies are single points by PySCF, in the def2-TZVPD basis with density fitting, in SMD's continuum of water at 25 °C, with SMD18's radii for Br and I and at least 2 Å for each metal. Elements past Kr have def2's scalar-relativistic core potentials, and there is no other relativity, no spin–orbit coupling and no counterpoise correction. The second continuum is C-PCM, with 1.2 times the van der Waals radii (1.32 Å for H, and at least 2.4 Å for metals) and no surface tensions. The values in a vacuum are on the same structures. There most ions with two or more negative charges don't bind their last electrons, which only the basis holds in. CCSD(T) is a composite estimate of its basis limit in a vacuum, with ωB97M-V's solvation energy added: Hartree–Fock in quadruple zeta, MP2's correlation extrapolated from triple and quadruple zeta (both by PySCF), and Psi4's DLPNO-CCSD(T) less its local MP2 in triple zeta, with its normal cut-offs, but for a tight one on pairs and looser ones on triples. The bases are jun-cc-pV(n+d)Z for H, B to F and Al to Cl, cc-pwCVnZ for the d block, and aug-cc-pwCVnZ less its highest diffuse shell for the heavier p block, with core potentials from Cu on. The d block's outer cores and the heavier p block's d shells are correlated, and other cores are frozen. On 14 small reactions of ours, the local approximation was 0.014 eV (0.6% of their mean size) from canonical CCSD(T) on average, and at most 0.04 eV (3%), and bound every complex a little too weakly.", "charges_and_bond_orders": "Charges, Wiberg's bond orders (both in intrinsic atomic orbitals) and frontier levels are ωB97M-V's in SMD. Atoms are numbered by their lines in that point's own structure, and angles are in degrees.", "free_energies": "A free energy adds to each method's energy the zero-point and thermal terms of a rigid rotor and harmonic oscillator, with Grimme's free-rotor entropy for soft modes, at 1 mol/L. Each state is the lowest arrangement that was found for it, with no symmetry number or entropy of conformers, so values are for one bond. Changes of conformer and of hydrogen bonds, the moves of protons away from an intermediate's centre or within the reactants' and products' complexes, and a metal's uptake of water are all taken to be fast.", "barriers_and_rates": "The barrier is the largest rise in free energy along the path, from the separate reactants, their complex, or any intermediate that is reached before that rise's top. B3LYP-D4, with estimated thermal terms, judges which minima off the path are so reached. But where such a minimum seemed deep enough to raise the barrier, and its way in lay within about 30 kJ/mol of that top, ωB97M-V at 25 °C settles it for all methods. Every method's barrier is along the path that is lowest by ωB97M-V, which needn't be its own lowest. Rates are Eyring's, with no tunnelling or recrossing. The continuum is that of pure water at 25 °C at every temperature, which is a rough stand-in for a hot or concentrated bath, and its own entropy is counted in the energy. Bringing molecules together costs a gas's entropy here, so a barrier from the separate reactants probably grows too fast with temperature, by roughly 15 kJ/mol in 100 K, and these rates give no reliable activation energy."}, "known_errors": "These calculations missed their check against measurements, in every method. On 31 measured rates of molecules in water, ωB97M-V's barriers are 13 kJ/mol (17%) off on average, which is over a hundredfold in rate. It orders 49 of 53 clearly different pairs of molecules' rates rightly, but its differences are about as far off as the measured ones are large. Against 19 etch rates of Si, Ge and their compounds, each taken as one site's barrier, it's 27 kJ/mol (30%) off, and orders only 16 of 21 clear pairs rightly, so it doesn't predict selectivities. Its 22 activation energies are 30 kJ/mol (51%) too low on average. No molecule tested an oxidation, fluoride's attack on Si, or any bond of Si or Ge but Si–O, and nothing tested HfO₂, ZrO₂, a low-k film or any III–V compound but AlN. For bonds of Ge, ωB97M-V rightly makes SiGe slower than Si in TMAH, but with a barrier 40 kJ/mol (46%) too high. That of Ge in H₂O₂ is 57 (83%) too high, which wrongly makes it slower than Si there, though it really etches far faster. In our own tests, three new searches in place of the one, with an earlier and less thorough way of following them up, moved 102 barriers by 4 kJ/mol (6%) on average, 13 of them by over 10, and by at most 26. Converging and vibrating the structures again in a triple-zeta basis on every atom moved 21 smaller cases' barriers by 1.2 kJ/mol (1.4%) on average, and by at most 4. The forces leave out the grid's response. Adding it, on a finer grid, moved 34 structures' free energies by 0.3 kJ/mol on average (0.4% of a typical barrier), and by at most 3.", "separate_reactants": {"about": "The zero of every level is the cluster alone at 1 mol/L, and the etchant together with its waters at 1 mol/L, each in the continuum. That leaves out the coming together of C₂H₄O₂ and HF from a dilute bath, whose free energy is +5 kJ/mol by ωB97M-V at 1 mol/L, from three waters round each.", "cluster": {"centre": "Ge2", "centre's_charge": 0.15, "centre's_neighbours": [{"atoms": "Ge2–H7", "group": "H, which leaves", "length_ang": 1.546, "bond_order": 0.97, "charge": -0.08}, {"atoms": "Ge2–Ge1", "group": "GeH₃", "length_ang": 2.437, "bond_order": 0.99, "charge": 0.28, "angle_from_the_leaving_atom": 110}, {"atoms": "Ge2–Ge3", "group": "GeH₃", "length_ang": 2.437, "bond_order": 0.99, "charge": 0.28, "angle_from_the_leaving_atom": 110}, {"atoms": "Ge2–H8", "group": "H", "length_ang": 1.546, "bond_order": 0.97, "charge": -0.08, "angle_from_the_leaving_atom": 107}], "highest_filled_eV": -9.348, "lowest_empty_eV": 1.337}, "etchant_with_its_waters": {"molecules": "C₂H₄O₂ + HF + 3 H₂O", "highest_filled_eV": -10.749}}, "mechanism": "direct: no adduct of the new group was found to lie on the path", "lowest_path_found": [{"point": "the reactants' complex", "molecules": "C₂H₄O₂ + Ge₃H₈ + HF + 3 H₂O", "free_energy_at_25_C_kJ_per_mol": {"ωB97M-V": 21.5, "PBE0-D3(BJ)": 20.0, "r²SCAN-D4": 23.2, "LC-ωPBE-D3(BJ)": 16.4, "ωB97M-V in C-PCM": 38.4}, "energy_without_thermal_terms_by_ωB97M-V_kJ_per_mol": -28.4, "centre": "Ge2", "centre's_charge": 0.13, "centre's_neighbours": [{"atoms": "Ge2–H4", "group": "H, which leaves", "length_ang": 1.54, "bond_order": 0.96, "charge": -0.08}, {"atoms": "Ge2–Ge1", "group": "GeH₃", "length_ang": 2.439, "bond_order": 0.99, "charge": 0.27, "angle_from_the_leaving_atom": 110}, {"atoms": "Ge2–Ge3", "group": "GeH₃", "length_ang": 2.436, "bond_order": 1.0, "charge": 0.28, "angle_from_the_leaving_atom": 110}, {"atoms": "Ge2–H16", "group": "H", "length_ang": 1.547, "bond_order": 0.97, "charge": -0.07, "angle_from_the_leaving_atom": 107}]}, {"point": "saddle 1", "what": "Between the two ends of its descents, Ge2–F5 forms, Ge2–H4 breaks, H20 moves from O11 to O9, H25 moves from O8 to O10, H27 moves from F5 to O11, H29 moves from O12 to H4 and H30 moves from O10 to O12.", "unstable_mode_per_cm": "1072i", "that_mode_mostly_changes": ["H4–H29", "O12–H29"], "free_energy_at_25_C_kJ_per_mol": {"ωB97M-V": 134.9, "PBE0-D3(BJ)": 130.2, "r²SCAN-D4": 118.6, "LC-ωPBE-D3(BJ)": 136.1, "ωB97M-V in C-PCM": 146.0}, "energy_without_thermal_terms_by_ωB97M-V_kJ_per_mol": 86.5, "centre": "Ge2", "centre's_charge": 0.41, "centre's_neighbours": [{"atoms": "Ge2–H4", "group": "H, which leaves", "length_ang": 1.813, "bond_order": 0.44, "charge": -0.24}, {"atoms": "Ge2–Ge1", "group": "GeH₃", "length_ang": 2.437, "bond_order": 0.97, "charge": 0.28, "angle_from_the_leaving_atom": 91}, {"atoms": "Ge2–Ge3", "group": "GeH₃", "length_ang": 2.437, "bond_order": 0.97, "charge": 0.28, "angle_from_the_leaving_atom": 91}, {"atoms": "Ge2–F5", "group": "F", "length_ang": 2.074, "bond_order": 0.29, "charge": -0.68, "hydrogen_bonds_accepted": 1, "angle_from_the_leaving_atom": 175}, {"atoms": "Ge2–H16", "group": "H", "length_ang": 1.543, "bond_order": 0.94, "charge": -0.08, "angle_from_the_leaving_atom": 87}], "other_changing_bonds": [{"atoms": "H4–H29", "length_ang": 1.037, "bond_order": 0.36}, {"atoms": "O9–H20", "length_ang": 1.025, "bond_order": 0.65}, {"atoms": "O10–H30", "length_ang": 1.535, "bond_order": 0.19}, {"atoms": "O11–H20", "length_ang": 1.56, "bond_order": 0.17}, {"atoms": "O12–H29", "length_ang": 1.196, "bond_order": 0.45}, {"atoms": "O12–H30", "length_ang": 1.031, "bond_order": 0.65}]}, {"point": "the products' complex", "molecules": "Ge₃H₉OF + C₂H₄O₂ + H₂ + 2 H₂O", "free_energy_at_25_C_kJ_per_mol": {"ωB97M-V": 9.3, "PBE0-D3(BJ)": 31.0, "r²SCAN-D4": 19.5, "LC-ωPBE-D3(BJ)": 18.7, "ωB97M-V in C-PCM": 11.0}, "energy_without_thermal_terms_by_ωB97M-V_kJ_per_mol": -25.6, "centre": "Ge2", "centre's_charge": 0.58, "centre's_neighbours": [{"atoms": "Ge2–H4", "group": "H₂, which leaves", "length_ang": 5.744, "bond_order": 0, "charge": 0.0}, {"atoms": "Ge2–Ge1", "group": "GeH₃", "length_ang": 2.437, "bond_order": 0.97, "charge": 0.28}, {"atoms": "Ge2–Ge3", "group": "GeH₃", "length_ang": 2.434, "bond_order": 0.97, "charge": 0.28}, {"atoms": "Ge2–F5", "group": "F", "length_ang": 1.925, "bond_order": 0.44, "charge": -0.61, "hydrogen_bonds_accepted": 1}, {"atoms": "Ge2–O12", "group": "OH₂", "length_ang": 2.494, "bond_order": 0.18, "charge": -0.76, "hydrogen_bonds_accepted": 0}, {"atoms": "Ge2–H16", "group": "H", "length_ang": 1.543, "bond_order": 0.94, "charge": -0.09}]}], "barrier": {"at_25_C_kJ_per_mol": {"ωB97M-V": 134.9, "PBE0-D3(BJ)": 130.2, "r²SCAN-D4": 118.6, "LC-ωPBE-D3(BJ)": 136.1, "ωB97M-V in C-PCM": 146.0}, "range_over_the_methods_kJ_per_mol": 27.4, "that_range_as_percent_of_ωB97M-V's_barrier": 20, "by_ωB97M-V_it_runs": "from the separate reactants to saddle 1", "its_parts_by_ωB97M-V_kJ_per_mol": {"energy_in_a_vacuum": 111.4, "the_continuum": -24.9, "zero_point_energy": -7.3, "thermal_enthalpy": 1.6, "minus_T_times_entropy": 54.1}, "the_same_rise_by_the_structures'_B3LYP-D4_kJ_per_mol": 134.8}, "rates": [{"celsius": 25, "barrier_by_ωB97M-V_kJ_per_mol": 134.9, "log10_of_the_rate_per_second_with_1_mol_per_L_of_etchant_with_its_parts_together": {"ωB97M-V": -10.8, "PBE0-D3(BJ)": -10.0, "r²SCAN-D4": -8.0, "LC-ωPBE-D3(BJ)": -11.0, "ωB97M-V in C-PCM": -12.8}}, {"celsius": 80, "barrier_by_ωB97M-V_kJ_per_mol": 145.4, "log10_of_the_rate_per_second_with_1_mol_per_L_of_etchant_with_its_parts_together": {"ωB97M-V": -8.6, "PBE0-D3(BJ)": -7.9, "r²SCAN-D4": -6.2, "LC-ωPBE-D3(BJ)": -8.8, "ωB97M-V in C-PCM": -10.3}}], "net_reaction": {"about": "That bond's reaction with the neutral reagent, between separate molecules in the continuum with no explicit water, each at 1 mol/L but for water, which is pure. Against eight measured equilibria, ωB97M-V's net reactions are 28 kJ/mol (109%) too favourable for the four in which HF replaces a borate's OH, and 6 (47%) off on average for the rest. Against the NBS tables (Wagman et al., J. Phys. Chem. Ref. Data 11, Suppl. 2, 1982), ωB97M-V in SMD hydrates a lone HF 14 kJ/mol (43%) too weakly, and a water 4 kJ/mol (16%) too strongly, which by itself makes the side with HF too high.", "smiles": "F + [GeH3][GeH2][GeH3] >> [F][GeH]([GeH3])[GeH3] + [H][H]", "free_energy_at_25_C_kJ_per_mol": {"ωB97M-V": -27.2, "PBE0-D3(BJ)": -18.7, "r²SCAN-D4": -31.8, "LC-ωPBE-D3(BJ)": -21.8, "CCSD(T)": -19.0, "ωB97M-V in C-PCM": -24.4}, "energy_without_thermal_terms_by_ωB97M-V_kJ_per_mol": -21.5}, "starts_in_the_search": 8637, "series": ["Ge–H, with H or GeH₃ on the centre, in which what changes is the number of GeH₃ groups on the centre", "MH–H with two M′H₃ groups, in which what changes is the elements M and M′", "GeH(GeH₃)₂–H with each etchant"], "structures_ang": {"the separate cluster": ["Ge 0.078 -1.775 1.013", "Ge -0.942 0.286 0.205", "Ge 0.616 1.564 -1.163", "H 1.325 -1.458 1.865", "H -0.905 -2.591 1.881", "H 0.518 -2.656 -0.175", "H -2.202 -0.053 -0.624", "H -1.400 1.145 1.406", "H -0.028 2.865 -1.689", "H 1.074 0.728 -2.376", "H 1.867 1.945 -0.344"], "the reactants' complex": ["Ge 2.970 -0.926 -0.478", "Ge 0.777 -1.042 -1.539", "Ge -0.611 -2.763 -0.514", "H 0.080 0.328 -1.457", "F -1.336 3.702 -0.919", "C 0.426 -0.678 3.194", "C 0.119 0.303 2.102", "O 1.122 1.108 1.819", "O -0.964 0.338 1.518", "O 1.084 2.734 -0.208", "O -2.818 0.058 -2.359", "O -2.446 1.721 -0.256", "H 2.897 -1.388 0.990", "H 3.533 0.511 -0.507", "H 3.970 -1.845 -1.214", "H 0.955 -1.369 -3.040", "H -0.428 -2.787 1.015", "H -2.110 -2.541 -0.814", "H -0.222 -4.153 -1.063", "H -1.858 2.807 -0.637", "H 0.888 -0.164 4.049", "H 1.159 -1.405 2.808", "H -0.483 -1.207 3.506", "H 0.959 1.725 1.029", "H 1.351 2.180 -0.958", "H 0.230 3.138 -0.486", "H -2.809 -0.846 -2.004", "H -2.023 0.102 -2.915", "H -2.576 1.109 -1.031", "H -1.837 1.249 0.368"], "saddle 1": ["Ge 0.463 -2.549 -1.044", "Ge 2.022 -0.679 -0.941", "Ge 1.643 1.496 0.091", "H 2.734 -1.323 0.598", "F 1.381 0.024 -2.784", "C -2.568 1.988 1.086", "C -2.052 1.207 -0.085", "O -1.488 0.116 0.025", "O -2.212 1.795 -1.250", "O -0.775 -0.867 2.442", "O -1.099 0.558 -3.227", "O 1.702 -1.521 2.567", "H -0.141 -2.851 0.339", "H 1.237 -3.805 -1.506", "H -0.677 -2.292 -2.046", "H 3.410 -0.904 -1.576", "H 1.056 1.355 1.507", "H 3.002 2.224 0.215", "H 0.705 2.375 -0.756", "H -1.763 1.272 -2.010", "H -2.834 1.313 1.909", "H -1.754 2.649 1.430", "H -3.423 2.616 0.802", "H 2.124 -0.870 3.156", "H -1.057 -0.509 1.559", "H -1.327 -1.651 2.588", "H -0.130 0.360 -3.065", "H -1.122 1.123 -4.014", "H 2.232 -1.401 1.502", "H 0.711 -1.250 2.487"], "the products' complex": ["Ge 0.571 -2.523 -0.064", "Ge 2.139 -0.658 -0.024", "Ge 1.687 1.605 0.752", "H -0.974 3.527 -2.432", "F 2.135 -0.280 -1.912", "C -2.521 0.442 -2.585", "C -1.135 0.301 -2.035", "O -0.859 0.318 -0.839", "O -0.201 0.144 -2.960", "O -0.227 -0.623 3.442", "O -2.135 0.100 1.585", "O 2.213 -1.213 2.406", "H 1.320 -3.814 0.329", "H 0.009 -2.694 -1.488", "H -0.587 -2.312 0.922", "H 3.624 -1.071 0.036", "H 2.892 2.097 1.584", "H 1.508 2.542 -0.459", "H 0.431 1.665 1.634", "H 0.700 0.011 -2.539", "H -2.546 1.261 -3.320", "H -2.792 -0.485 -3.115", "H -3.237 0.633 -1.777", "H 2.855 -0.653 2.868", "H -0.900 -0.367 2.762", "H -0.600 -1.404 3.879", "H -2.502 0.967 1.811", "H -1.750 0.214 0.686", "H -0.448 3.257 -1.952", "H 1.331 -0.986 2.805"]}, "run_times": ["search by a learned potential (OrbMol-v2) plus a model of solvation (30 atoms): 602 s on 32 vCPUs (Intel Xeon).", "convergence of saddles, with the descents to their ends, by B3LYP-D4 in C-PCM water, in PySCF (30 atoms): 1,261 s on 16 vCPUs (Intel Xeon).", "relaxation of the lowest candidates by B3LYP-D4 in C-PCM water, in PySCF, 2 runs (30 atoms): 527 to 1,244 s each on 16 vCPUs (AMD EPYC, Intel Xeon).", "vibrations by B3LYP-D4 in C-PCM water, in PySCF, 3 runs (30 atoms): 835 to 1,042 s each on 32 vCPUs (AMD EPYC, Intel Xeon).", "search by a learned potential (OrbMol-v2) plus a model of solvation, 3 runs (11 to 19 atoms): 69 to 799 s each on 16 vCPUs (AMD EPYC).", "relaxation of the lowest candidates by B3LYP-D4 in C-PCM water, in PySCF, 5 runs (2 to 19 atoms): 12 to 205 s each on 4 vCPUs (AMD EPYC, Intel Xeon).", "vibrations by B3LYP-D4 in C-PCM water, in PySCF, 4 runs (2 to 11 atoms): 4 to 311 s each on 4 vCPUs (AMD EPYC).", "vibrations by B3LYP-D4 in C-PCM water, in PySCF (19 atoms): 214 s on 16 vCPUs (AMD EPYC).", "search by a learned potential (OrbMol-v2) plus a model of solvation, 2 runs (2 atoms): 11 to 13 s each on 4 vCPUs (AMD EPYC).", "def2-TZVPD single points in PySCF, in four functionals in SMD water, and in ωB97M-V also in C-PCM and a vacuum, 3 runs (30 atoms): 843 to 904 s each on 8 vCPUs (AMD EPYC, Intel Xeon).", "def2-TZVPD single points in PySCF, in four functionals in SMD water, and in ωB97M-V also in C-PCM and a vacuum, 5 runs (2 to 19 atoms): 5 to 358 s each on 4 vCPUs (AMD EPYC, Intel Xeon)."]}